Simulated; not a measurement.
{"formula": "Y3Pt12Zn", "space_group": "P4/mmm", "property": "plasma frequency and Fermi velocity", "method": {"name": "r²SCAN", "program": "The DFT code and BoltzTraP2 26.3.1", "known_error": "In our tests on 28 metals, its plasma frequencies missed the measured ones by 13% in the median and were mostly too high, most of all in the magnets Fe and FeSn, at 1.7 and 2.6 times the measured."}, "notes": ["BoltzTraP2 interpolated the bands from 1309 irreducible k-points. The sums over the Fermi surface are at 300 K, without spin–orbit coupling. The plasma frequency is Drude's, unscreened. All electrons are taken to have one mean free path λ, which isn't calculated. Correlations that make electrons heavier are left out."], "structure": {"cell": {"a": 4.06, "c": 16.102}, "sites": [["Y", "1a", 0, 0, 0], ["Y", "2g", 0, 0, 0.2573], ["Pt", "1c", 0.5, 0.5, 0], ["Pt", "1d", 0.5, 0.5, 0.5], ["Pt", "2h", 0.5, 0.5, 0.2575], ["Pt", "4i", 0, 0.5, 0.1286], ["Pt", "4i", 0, 0.5, 0.3867], ["Zn", "1b", 0, 0, 0.5]], "relaxed_in": "r²SCAN", "starting_structure": "a calculated one from the Alexandria database"}, "values": {"plasma_frequency_eV": 3.85, "rms_fermi_velocity_1e5_m_per_s": 3.47, "resistivity_times_mean_free_path_1e-16_ohm_m2": 13.0, "lowest_plasma_frequency_eV": 2.58, "highest_plasma_frequency_eV": 4.35, "resistivity_times_mean_free_path_along_best_axis_1e-16_ohm_m2": 10.5, "resistivity_times_mean_free_path_along_worst_axis_1e-16_ohm_m2": 25.1}, "ground_state": {"method": "r²SCAN", "program": "dft", "energy_above_hull_meV_per_atom": 6, "magnetic_order": "none"}, "notes_on_the_results": {"notes": ["The plasma frequency is 4.35 eV in the ab plane and 2.58 along c, with a root mean square of 3.85. On their own k-mesh, these sums have 0.78 states per eV and atom at the Fermi level.", "The resistivity times λ is 10.5 × 10⁻¹⁶ Ω m² in the ab plane and 25.1 along c, with a harmonic mean of 13.0."]}, "run_times": {"this_property": ["r²SCAN single point with band energies, 10 runs (16 atoms, 196 k-points): from 19 s (bands at 90 k-points) to 78 s (bands at 320 k-points) on 16 vCPUs, summing to 6.3 min.", "BoltzTraP2, band interpolation and Boltzmann transport, 5 runs (16 atoms): from 4 s (12 bands, 40 irreducible k-points) to 19 s (12 bands, 1,309 irreducible k-points) on 4 vCPUs (Intel Xeon), summing to 47 s.", "Together these used 1.7 vCPU-hours."]}}